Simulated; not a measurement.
{"formula": "U2Co2In", "space_group": "P4/mbm", "property": "electric field gradients and quadrupole couplings", "method": {"name": "r²SCAN", "program": "dft", "known_error": "In our tests on 74 crystals, none a known magnet or with a U, 83 quadrupole couplings lay typically 10% from the measured ones, but small ones can be far off, and in four salts with nearly degenerate d orbitals Fe's Mössbauer splittings were mostly 1.6 to 3 times too large."}, "notes": ["The gradients are for atoms at rest. Vzz is the tensor's principal value of largest size. A coupling is the size of eQVzz/h, for the isotope's tabulated quadrupole moment Q (Stone, IAEA, INDC(NDS)-0833, 2021).", "Spin–orbit coupling is left out, which can move the gradients at and beside U and In. In our tests it moved some heavy elements' by next to nothing, and Bi's in Bi₂Se₃ by over half.", "The gradients are those of the magnetic state, whose order, uneven filling of the orbitals or slight distortion can give a site a gradient or an asymmetry that the structure's symmetry forbids. Where it makes a site's atoms differ, the largest is given. An NQR line leaves out the hyperfine field of that order, which would split it.", "The remaining notes are on the crystal's structure and ground state.", "r²SCAN puts the magnetic metals Cr, Fe and Co too low in energy beside many of their compounds, so one that has been made can seem unstable, most of all where that element is among its competing phases.", "A partly filled 5f shell has several states in r²SCAN, and a calculation can end in one that is up to 0.1 eV per atom above the lowest, with another gap and another ranking of the magnetic orders. In our tests, r²SCAN's volumes for metals with moments on uranium ran from 4% too small to 7% too large.", "DFT can miss strong correlation in the 5f bands of uranium, so the real states at the Fermi level may be quite different.", "r²SCAN can give a metal moments that are too large, or that the real one lacks, and can choose the wrong order."], "caution": "Some of these results are doubtful; see the notes after them.", "values": {"sites": {"U": {"Vzz_1e21_V_per_m2": null}, "Co": {"Vzz_1e21_V_per_m2": -5.17, "asymmetry": 0.89, "isotope": "59Co", "quadrupole_coupling_size_MHz": 52.5, "highest_NQR_line_MHz": 10.3}, "In": {"Vzz_1e21_V_per_m2": 7.99, "asymmetry": 0.0, "Vzz_axis": "along c", "isotope": "115In", "quadrupole_coupling_size_MHz": 149, "highest_NQR_line_MHz": 24.9}}}, "structure": {"cell": {"a": 7.436, "c": 3.39}, "sites": [["U", "4g", 0.1625, 0.6625, 0], ["Co", "4h", 0.3615, 0.8615, 0.5], ["In", "2b", 0, 0, 0.5]], "relaxed_in": "r²SCAN", "starting_structure": "a calculated one from the Materials Project"}, "ground_state": {"method": "r²SCAN", "program": "dft", "energy_above_hull_meV_per_atom": 97, "magnetic_order": "ferrimagnetic"}, "notes_on_the_results": {"notes": ["In 10²¹ V/m², Vzz comes out as −19.0 (asymmetry 0.27) at U. That isn't given as a value, since the f shell may be partly filled, and this calculation can't be relied on for which of its orbitals are filled.", "By Löwdin's projections, In's p orbital along the axis of Vzz holds 0.64 electrons, and the two across it 0.74 each on average. These counts move charge from anions to cations, so they compare only between sites with like neighbours, and to about 0.03 electron. In our tests an imbalance of under 0.2 electron followed the gradient poorly.", "At Co, a coarser mesh of k-points may change the gradient by up to a quarter, or by 0.04 × 10²¹ V/m² where it is small.", "Where the asymmetry is near 1, Vzz's sign and axis say little.", "The remaining notes are on the crystal's structure and ground state.", "The ground state's moments on uranium are the spins alone, without the orbital moments that spin–orbit coupling brings. The real moments on uranium, and their order, may be quite different, and in many such metals they vanish."]}, "run_times": {"this_property": ["r²SCAN single point with electric field gradients, 2 runs (10 atoms, spin-polarised): 1.9 min (980 k-points) and 2.8 min (2,106 k-points) on 16 vCPUs (AMD EPYC).", "r²SCAN single point (10 atoms, 450 k-points, spin-polarised): 2.7 min on 4 vCPUs (AMD EPYC).", "Together these used 85 vCPU-minutes."]}}